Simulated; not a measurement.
{"formula": "VNiRuRh", "space_group": "Pmmm", "property": "magnetic ground state among collinear orders", "method": {"name": "r²SCAN", "program": "dft", "known_error": "On metals of V to Ni other than oxides and halides in our tests, it told rightly whether a magnet has a net moment or is an antiferromagnet in 82 of 96, made strong magnets' net moments 14% too large on average, and gave moments to 13 of 22 that have no magnetic order. Its competing phases and elements may have used any of our builds. Put on one zero, their energies agreed within 0.13 meV per atom in nine of ten, but about one magnetic run in fifty ended in another state."}, "values": {"magnetic_order": "none", "kind_of_order_is_decided_in_this_method": true, "net_moment_μB_per_formula_unit": 0.0}, "structure": {"cell": {"a": 3.519, "b": 3.732, "c": 3.835}, "sites": [["V", "1a", 0, 0, 0], ["Ni", "1g", 0, 0.5, 0.5], ["Ru", "1f", 0.5, 0.5, 0], ["Rh", "1d", 0.5, 0, 0.5]], "relaxed_in": "r²SCAN", "starting_structure": "a calculated one from the Alexandria database"}, "ground_state": {"method": "r²SCAN", "program": "dft", "energy_above_hull_meV_per_atom": 22}, "notes_on_the_results": {"notes": ["No lower state came from starting with parallel or opposed spins."]}}